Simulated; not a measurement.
{"step": "CH2C(CH2)CHO* → CH2C(CH2)CO* + H*", "face": "Ru(10-11)", "about": "Part of a network of reactions for the thermal atomic layer deposition of Ru on itself. The slab was cut from the crystal at rev-vdW-DF2's lattice (a = 2.711, c = 4.276 Å), and is 6.5 Å thick, with its lowest 50% of atoms held. In rev-vdW-DF2 its surface energy is 10% above that of the lowest face that was tried, (0001). In rev-vdW-DF2's tests of this slab with Cl, CO and an adatom, a finer k-mesh than the energies' moved an energy of adsorption by up to 0.02 eV (1.0%), a wider cell (where the site was the same) by 0.008 eV (0.4%), and more held layers by 0.09 eV (4.8%), where the percentages are of those energies' mean size.", "method": "Plane-wave PAW DFT in our DFT code. rev-vdW-DF2 made the structures and vibrations, from starts that learned potentials proposed, and r²SCAN+rVV10, optB88-vdW and RPBE are single points on those structures. optB88-vdW is close kin to rev-vdW-DF2, so their agreement shows little, and RPBE has no dispersion, so it binds large fragments too weakly. A star marks what is adsorbed. Each fragment is alone in its cell on a clean face, where a film that grows is crowded and rough. Energies are electronic, with no zero-point energy unless they say so. The slab is Ru56, with its lowest 28 atoms held, in a cell of 0.93 nm² by 22.5 Å, with a dipole correction. Its k-mesh is 2×2 shifted for structures and 3×3 for energies, which are extrapolated from a Gaussian smearing of 0.2 eV. Each energy had a search for lower electronic states. rev-vdW-DF2's also tested for a magnet, and the other methods have spin only where it found one. Wavenumbers are with the slab held still, so by the reduced mass the stretch of a bond to one of its atoms is too low, by up to about half where that atom is much the lighter. Reactants and products are each at their lowest found, and apart, from runs that aren't among those timed here. Atoms count as bonded within 1.22 times the sum of their covalent radii plus 0.1 Å, and hollows of different stacking aren't told apart.", "search": "The learned potential PET-MAD began 18 scans and 40 guesses with the bonds half made, and refined the lowest, which it also tried at 24 other places. Another learned potential climbed from 32 copies of the lowest tops. DFT tried 4 of the lowest paths, and a lower one may exist. Moves between sites and conformers are taken to be faster than the step. One calculator jumped between all these structures, which is the likely cause of any warning on its trajectory's energy.", "known_errors": ["Against 15 barriers of small molecules on Ru, Rh, Ir and NiAl, derived from measurements (three are those of functionals that match molecular beams, one of them RPBE), the mean absolute error was 0.41 eV (46% of the mean size) in rev-vdW-DF2, 0.50 (55%) in r²SCAN+rVV10, 0.35 (39%) in optB88-vdW and 0.16 (18%) in RPBE. On average rev-vdW-DF2 put the 7 from the gas 0.56 eV (77%) too low, the 5 splittings on the surface 0.29 eV (31%) too low and the 3 recombinations 0.28 eV (22%) too high. In rev-vdW-DF2, 29 differences between them of over 0.2 eV (0.87 on average) were 58% off, and 86% had the right sign. So rev-vdW-DF2 missed our pass mark (0.2 eV and 25%, with differences under 50% off and 85% right in sign). RPBE met it. Trends between faces are barely tested. No measured case had a halogen, a precursor or a large ligand, or was on Mo or a silicide.", "A random 162 steps were searched again on PET-MAD alone, about three times as hard and from another seed. In rev-vdW-DF2 its top was over 0.1 eV lower (about 14% of a typical barrier) in 24, and that much higher in 11. Only 10 of the lower ones were converged saddles that lead to the products, and those were at most 0.5 eV lower.", "As a test of the program alone, VASP made r²SCAN+rVV10 single points on the same structures for 1099 steps of smaller fragments without spin. Its barriers differed from our DFT code's by a mean 0.004 eV (0.6% of their mean size), and by at most 0.03."], "outcome": "The top is a saddle that was converged on DFT's forces, with a negative curvature along its mode. DFT relaxations from its two sides gave the structures before and after it. Those could stop at 0.05 eV/Å, so either may be a shelf and no true minimum.", "top_above_the_reactants_eV": {"rev-vdW-DF2": 0.49, "r²SCAN+rVV10": 0.48, "optB88-vdW": 0.5, "RPBE": 0.44, "range": "0.06 eV, 13% of their mean size (0.02 eV without RPBE)"}, "reaction_energy_eV": {"rev-vdW-DF2": -0.17, "r²SCAN+rVV10": -0.23, "optB88-vdW": -0.11, "RPBE": -0.15, "range": "0.12 eV, 73% of their mean size (0.12 eV without RPBE)", "signs": "agree"}, "rates": {"about": "By transition-state theory, at kT/h over the highest in free energy of the top and the two sides, with no tunnelling, diffusion or count of equivalent paths. Where two fragments meet, a constant is per site, and is to be multiplied by both coverages. The adsorbate's atoms vibrate harmonically on a rigid slab, with imaginary modes and those under 50 cm⁻¹ raised to that, which understates the entropy of what is loosely bound.", "°C": [200, 300, 400], "forward": {"rev-vdW-DF2_zero_point_change_to_the_top_eV": -0.09, "rev-vdW-DF2_prefactor_over_the_top_at_300_°C_per_s": "6.9e+12", "log10_rate_constant_per_s": {"rev-vdW-DF2": [8.5, 9.3, 9.8], "r²SCAN+rVV10": [8.6, 9.4, 10.0], "optB88-vdW": [8.3, 9.2, 9.8], "RPBE": [9.0, 9.7, 10.2], "range": [0.7, 0.5, 0.4], "range_without_RPBE": [0.3, 0.2, 0.2]}}, "backward": {"rev-vdW-DF2_zero_point_change_to_the_top_eV": 0.03, "rev-vdW-DF2_prefactor_over_the_top_at_300_°C_per_s": "1.1e+13", "log10_rate_constant_per_s": {"rev-vdW-DF2": [5.7, 7.0, 7.9], "r²SCAN+rVV10": [5.2, 6.6, 7.6], "optB88-vdW": [6.1, 7.4, 8.2], "RPBE": [6.4, 7.6, 8.4], "range": [1.2, 1.0, 0.8], "range_without_RPBE": [0.9, 0.8, 0.6]}}}, "in_rev-vdW-DF2": {"apart": {"CH2C(CH2)CHO*": "C to 2 Ru (×2); C to 1 Ru (×2); O to 2 Ru", "CH2C(CH2)CO*": "C to 1 Ru (×2); C to 2 Ru (×2); O to 2 Ru", "H*": "H to 3 Ru"}, "along_the_path": {"before": {"eV_against_the_top_on_the_structures_mesh": -0.4, "parting_C8–H9_Å": 1.1, "bonded": "C to 1 Ru (×4); O to 2 Ru"}, "top": {"eV_against_the_top_on_the_structures_mesh": 0.0, "parting_C8–H9_Å": 1.56, "bonded": "C to 1 Ru (×3); C to 2 Ru; H to 1 Ru; O to 2 Ru"}, "after": {"eV_against_the_top_on_the_structures_mesh": -0.62, "parting_C8–H9_Å": 2.88, "bonded": "C to 1 Ru (×3); C to 2 Ru; H to 3 Ru; O to 2 Ru"}}, "at_the_top": {"bonds_to_the_slab_Å": {"C1–Ru(s)": [2.14], "C4–Ru(s)": [2.2], "C5–Ru(s)": [2.29], "C8–Ru(s)": [2.06, 2.2], "H9–Ru(s)": [1.68], "O10–Ru(s)": [2.12, 2.18]}, "own_bonds_Å": {"C1–C4": 1.47, "C4–C5": 1.43, "C4–C8": 1.46, "C8–O10": 1.35}, "bader_charge_e": -0.93, "bader_charges_e": {"C1": -0.16, "C4": -0.05, "C5": -0.15, "C8": 0.35, "O10": -1.02}, "work_function_eV": {"clean": 5.2, "with_it": 4.69}, "d_band_centre_of_the_bonded_atoms_when_clean_eV": -1.38, "largest_move_of_a_slab_atom_Å": 0.16, "wavenumbers_cm-1": "795i 122 183 217 278 323 380 385 428 512 573 595 617 638 708 861 876 927 967 979 1099 1289 1304 1397 1430 1775 2953 3011 3023 3092", "structure_Å": "C1 0.00 0.00 2.11; H2 0.07 1.00 2.55; H3 0.66 -0.71 2.62; C4 -1.38 -0.49 1.94; C5 -1.75 -1.86 2.04; H6 -2.78 -2.13 2.25; H7 -1.01 -2.56 2.44; C8 -2.34 0.40 1.29; H9 -1.79 1.85 1.46; O10 -3.68 0.33 1.51; Ru(s) 0.62 0.25 0.08; Ru(s) -1.68 -1.14 -0.14; Ru(s) -1.71 1.67 -0.20; Ru(s) -4.41 1.69 0.06; Ru(s) -4.39 -1.13 0.06"}}, "run_times": ["a search for a fragment's poses with the learned potential PET-MAD (66 atoms): 327 s on 16 vCPUs (AMD EPYC).", "a search for a step's saddles with the learned potential PET-MAD (66 atoms): 962 s on 16 vCPUs (Intel Xeon).", "rev-vdW-DF2 search for a saddle and its ends in our DFT code, with the learned potential PET-MAD choosing the steps, 2 runs (66 atoms): 542 to 1,060 s each on 16 vCPUs (Intel Xeon).", "rev-vdW-DF2 relaxation of a slab in our DFT code (56 atoms): 27 s on 16 vCPUs (AMD EPYC).", "rev-vdW-DF2 single point on a slab in our DFT code, with a search for lower electronic states, 3 runs (56 to 66 atoms): 19 to 762 s each on 16 vCPUs (AMD EPYC, Intel Xeon).", "r²SCAN+rVV10 single point on a slab in our DFT code, with a search for lower electronic states, 2 runs (56 to 66 atoms): 134 to 172 s each on 16 vCPUs (AMD EPYC).", "optB88-vdW single point on a slab in our DFT code, with a search for lower electronic states, 2 runs (56 to 66 atoms): 45 to 57 s each on 16 vCPUs (AMD EPYC).", "RPBE single point on a slab in our DFT code, with a search for lower electronic states, 2 runs (56 to 66 atoms): 41 to 65 s each on 16 vCPUs (AMD EPYC, Intel Xeon).", "searches for saddles and their ends with a learned potential, and not DFT (66 atoms): 11 s on one shared H100.", "rev-vdW-DF2 force constants of an adsorbate by finite differences in our DFT code, 2 runs (66 atoms): 652 to 685 s each on 16 vCPUs (Intel Xeon)."]}